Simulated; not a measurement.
{"material": "Pb(111) on BaF₂(111) (fluorite structure)", "family": "metal films on oxides and halides", "design": {"metal": "Pb(111)", "substrate": "BaF2(111)"}, "interface": "Pb(111) on BaF₂(111) (fluorite structure)", "metal_structure": "fcc", "model": "A clean film on a clean face, at 0 K. It is strained to a common cell with at least six of its atoms to a layer, and never to a smaller one or a multiple of that, even where the two lattices match, so it usually meets the face at many different sites. The work of adhesion is the work to part them, or twice the metal's surface energy if that is less. The contact angle follows from it by the Young–Dupré equation.", "method": "r²SCAN+rVV10 with PAW at 450 eV, in the DFT code. The learned potential PET-MAD searched for the face's reconstruction and the film's placing, and DFT relaxed the lowest that it found, with the ceramic's lower half held and the film's outer layers rigid. There is no dipole correction. Each material's crystal and surface energy, and an insulator's band edges, were calculated once beforehand, and aren't among this design's timed runs.", "check_against_measurements": {"summary": "The work of adhesion was compared with published wetting, mostly read at second hand (Harding 1970, Ogino 1973, Li 1992, Gladkikh 2015, and others). Nearly all is of liquid drops, whose works were divided by 0.78, the median ratio of the liquids' measured tensions to the calculated surface energies. On 46 pairs, changes were 0.73 J/m² off, against 0.84 for predicting none, but changes of substrate alone were no better than predicting none, and Fe, Co and Ni on silica came out about 1 J/m² too low. So the least change is supported only for a change of metal. A single contact angle, fitted to all pairs, does better, at 0.60. Pairs that reacted in the laboratory were left out, though some are allowed here, such as Ti on MgO. The angle was not scored, and the height and the barrier are unchecked. Three pairs that were found later, on Y₂O₃ and BaTiO₃, were missed by 0.4 to 0.6 J/m², and leave those figures nearly as they are. Only 16 of the listed crystals were compared, so the rest are unchecked, as are films of Sb, Bi and compounds.", "properties": {"work of adhesion": {"bar": "missed, with an error in a change of 0.73 J/m² where at most 0.45 was allowed, and 73% of signs right where 80% were needed", "least_change_taken_as_resolved": "0.8 J/m²"}}, "failed": {"a work of adhesion's change between two substrates": "an error in a change of 0.68 J/m², against a bar of 0.45 and 0.60 for predicting no change"}}, "known_limit": "The work to part is the strained film's, while the metal's surface energy is the unstrained one. The contact angle, the cap on the work of adhesion and any interface energy therefore mix the two, and may be biased where the strain changes the film's area by over 5%, as it does in this cell. The size of that bias wasn't calculated.", "work_of_adhesion_J_per_m2": 0.28, "work_to_part_J_per_m2": 0.28, "work_to_part_before_sides_relax_J_per_m2": 0.29, "work_to_part_by_PET_MAD_J_per_m2": 0.13, "given_back_as_sides_relax_J_per_m2": {"film": 0.01, "ceramic": 0.0}, "contact_angle_degrees": 113, "metal_surface_energy_J_per_m2": 0.47, "ceramic_surface_energy_mean_of_both_faces_J_per_m2": 0.43, "first_layer_above_highest_ceramic_atom_angstrom": 2.93, "first_layer_to_nearest_ceramic_atom": {"Pb–F": {"least_angstrom": 2.79, "mean_angstrom": 3.43, "film_atoms": 13, "film_atoms_near_the_least": 2, "near_means_within_angstrom": 0.35}, "Pb–Ba": {"least_angstrom": 3.98, "mean_angstrom": 4.19, "film_atoms": 13, "film_atoms_near_the_least": 11, "near_means_within_angstrom": 0.35}}, "in_the_top_angstrom_of_a_cell_of_the_bare_face": "1 F and 1 Ba", "area_angstrom2": 148.0, "film_principal_strains": [0.0349, 0.0349], "angle_as_laid_between_film_shortest_in_plane_bond_and_face_shortest_repeat_degrees": 13.9, "k_mesh": [2, 2, 1], "electron_barrier_with_HSE06_edges_eV": 3.52, "ceramic_HSE06_gap_on_its_mesh_eV": 8.87, "barrier_range_over_the_middle_atoms_eV": 0.05, "barrier_definition": "The bulk's HSE06 conduction edge, lined up on the electrostatic potential at the slab's middle atoms, less the slab's r²SCAN+rVV10 Fermi level. The range is the span of those atoms' line-ups. That span is between single sites of a thin, relaxed slab, and isn't the mean's error. In 173 test designs the innermost atoms alone moved the mean by at most about 0.25 eV.", "bulk_HSE06_and_r2SCAN_edges_seconds_on_16_CPUs": 5, "structure_relaxed_by_PET_MAD": {"cell_angstrom": [[6.535, 11.319, 0.0], [-13.071, 0.0, 0.0], [0.0, 0.0, 31.287]], "elements": ["F", "F", "F", "F", "F", "F", "F", "F", "F", "Ba", "Ba", "Ba", "Ba", "Ba", "Ba", "Ba", "Ba", "Ba", "F", "F", "F", "F", "F", "F", "F", "F", "F", "F", "F", "F", "F", "F", "F", "F", "F", "F", "Ba", "Ba", "Ba", "Ba", "Ba", "Ba", "Ba", "Ba", "Ba", "F", "F", "F", "F", "F", "F", "F", "F", "F", "F", "F", "F", "F", "F", "F", "F", "F", "F", "Ba", "Ba", "Ba", "Ba", "Ba", "Ba", "Ba", "Ba", "Ba", "F", "F", "F", "F", "F", "F", "F", "F", "F", "Pb", "Pb", "Pb", "Pb", "Pb", "Pb", "Pb", "Pb", "Pb", "Pb", "Pb", "Pb", "Pb", "Pb", "Pb", "Pb", "Pb", "Pb", "Pb", "Pb", "Pb", "Pb", "Pb", "Pb", "Pb", "Pb", "Pb", "Pb", "Pb", "Pb", "Pb", "Pb", "Pb", "Pb", "Pb", "Pb", "Pb", "Pb", "Pb", "Pb", "Pb", "Pb", "Pb", "Pb", "Pb", "Pb", "Pb", "Pb", "Pb", "Pb", "Pb", "Pb"], "positions_angstrom": [[-4.351, 2.515, 5.5], [-2.173, 6.288, 5.5], [0.006, 10.062, 5.5], [0.006, 2.515, 5.5], [2.184, 6.288, 5.5], [4.362, 10.062, 5.5], [-8.708, 2.515, 5.5], [-6.53, 6.288, 5.5], [-4.351, 10.062, 5.5], [-6.533, 1.257, 6.322], [-4.355, 5.03, 6.322], [-2.176, 8.804, 6.322], [-2.176, 1.257, 6.322], [0.002, 5.03, 6.322], [2.18, 8.804, 6.322], [-10.89, 1.257, 6.322], [-8.712, 5.03, 6.322], [-6.533, 8.804, 6.322], [-8.708, 0.0, 7.232], [-6.529, 3.774, 7.232], [-4.351, 7.547, 7.232], [-4.351, 0.0, 7.232], [-2.172, 3.774, 7.232], [0.006, 7.547, 7.232], [-13.065, 0.0, 7.232], [-10.886, 3.774, 7.232], [-8.708, 7.547, 7.232], [-6.534, 1.259, 8.972], [-4.355, 5.032, 8.972], [-2.177, 8.805, 8.972], [-2.177, 1.259, 8.972], [0.002, 5.032, 8.972], [2.18, 8.805, 8.972], [-10.89, 1.259, 8.972], [-8.712, 5.032, 8.972], [-6.534, 8.805, 8.972], [-8.714, 0.0, 9.886], [-6.535, 3.773, 9.886], [-4.357, 7.546, 9.886], [-4.357, 0.0, 9.886], [-2.178, 3.773, 9.886], [0.0, 7.546, 9.886], [0.0, 0.0, 9.886], [2.178, 3.773, 9.886], [4.357, 7.546, 9.886], [-4.352, 2.519, 10.834], [-2.179, 6.29, 10.833], [0.005, 10.062, 10.839], [0.002, 2.521, 10.844], [2.182, 6.29, 10.838], [4.358, 10.061, 10.84], [-8.707, 2.516, 10.844], [-6.533, 6.286, 10.834], [-4.356, 10.06, 10.844], [-2.169, 11.311, 12.587], [-6.521, 3.768, 12.59], [-4.368, 7.531, 12.587], [2.182, 11.335, 12.577], [-2.185, 3.786, 12.589], [-0.008, 7.54, 12.574], [-6.55, 11.323, 12.586], [-10.882, 3.783, 12.587], [-8.707, 7.535, 12.577], [-4.347, 2.506, 13.446], [-2.175, 6.304, 13.449], [0.001, 10.053, 13.47], [0.013, 2.524, 13.469], [2.178, 6.292, 13.471], [4.352, 10.06, 13.47], [-8.716, 2.498, 13.468], [-6.552, 6.288, 13.45], [-4.37, 10.066, 13.47], [-6.5, 1.261, 14.416], [-4.359, 5.029, 14.458], [-2.2, 8.796, 14.375], [-2.172, 1.287, 14.41], [-0.019, 5.054, 14.393], [2.18, 8.802, 14.277], [-10.893, 1.255, 14.3], [-8.693, 5.008, 14.406], [-6.55, 8.777, 14.382], [-5.626, 1.522, 17.216], [-4.422, 4.978, 17.108], [-7.986, 4.294, 17.204], [-11.414, 3.21, 17.367], [-2.049, 2.237, 17.198], [-3.31, 8.404, 17.252], [-6.848, 7.701, 17.274], [-10.49, 6.729, 17.436], [-0.86, 5.702, 17.255], [-9.028, 0.577, 17.366], [-5.978, 11.134, 17.367], [3.562, 10.184, 17.424], [0.077, 9.337, 17.436], [-3.5, 0.966, 19.949], [-2.461, 4.362, 19.931], [-5.961, 3.552, 19.929], [-9.419, 2.679, 19.968], [-13.041, 1.811, 19.973], [-1.451, 7.806, 19.955], [-4.917, 6.986, 19.947], [-8.402, 6.152, 19.955], [1.049, 5.22, 19.979], [-0.446, 11.414, 19.985], [-3.957, 10.442, 19.977], [-7.431, 9.62, 19.98], [2.084, 8.751, 20.003], [-1.437, 0.328, 22.927], [-0.432, 3.81, 22.927], [-3.951, 2.94, 22.927], [-7.47, 2.069, 22.927], [-10.989, 1.198, 22.927], [0.574, 7.293, 22.927], [-2.945, 6.423, 22.927], [-6.464, 5.552, 22.927], [-9.983, 4.681, 22.927], [1.579, 10.776, 22.927], [-1.94, 9.906, 22.927], [-5.459, 9.035, 22.927], [-8.978, 8.164, 22.927], [-5.459, 1.488, 25.787], [-4.454, 4.971, 25.787], [-7.972, 4.101, 25.787], [-11.491, 3.23, 25.787], [-1.94, 2.359, 25.787], [-3.448, 8.454, 25.787], [-6.967, 7.584, 25.787], [-10.486, 6.713, 25.787], [-0.934, 5.842, 25.787], [-8.978, 0.618, 25.787], [-5.962, 11.066, 25.787], [3.59, 10.196, 25.787], [0.071, 9.325, 25.787]]}, "structure_relaxed_by_DFT": {"cell_angstrom": [[6.535, 11.319, 0.0], [-13.071, 0.0, 0.0], [0.0, 0.0, 31.287]], "elements": ["F", "F", "F", "F", "F", "F", "F", "F", "F", "Ba", "Ba", "Ba", "Ba", "Ba", "Ba", "Ba", "Ba", "Ba", "F", "F", "F", "F", "F", "F", "F", "F", "F", "F", "F", "F", "F", "F", "F", "F", "F", "F", "Ba", "Ba", "Ba", "Ba", "Ba", "Ba", "Ba", "Ba", "Ba", "F", "F", "F", "F", "F", "F", "F", "F", "F", "F", "F", "F", "F", "F", "F", "F", "F", "F", "Ba", "Ba", "Ba", "Ba", "Ba", "Ba", "Ba", "Ba", "Ba", "F", "F", "F", "F", "F", "F", "F", "F", "F", "Pb", "Pb", "Pb", "Pb", "Pb", "Pb", "Pb", "Pb", "Pb", "Pb", "Pb", "Pb", "Pb", "Pb", "Pb", "Pb", "Pb", "Pb", "Pb", "Pb", "Pb", "Pb", "Pb", "Pb", "Pb", "Pb", "Pb", "Pb", "Pb", "Pb", "Pb", "Pb", "Pb", "Pb", "Pb", "Pb", "Pb", "Pb", "Pb", "Pb", "Pb", "Pb", "Pb", "Pb", "Pb", "Pb", "Pb", "Pb", "Pb", "Pb", "Pb", "Pb"], "positions_angstrom": [[-4.351, 2.515, 5.5], [-2.173, 6.288, 5.5], [0.006, 10.062, 5.5], [0.006, 2.515, 5.5], [2.184, 6.288, 5.5], [4.362, 10.062, 5.5], [-8.708, 2.515, 5.5], [-6.53, 6.288, 5.5], [-4.351, 10.062, 5.5], [-6.533, 1.257, 6.322], [-4.355, 5.03, 6.322], [-2.176, 8.804, 6.322], [-2.176, 1.257, 6.322], [0.002, 5.03, 6.322], [2.18, 8.804, 6.322], [-10.89, 1.257, 6.322], [-8.712, 5.03, 6.322], [-6.533, 8.804, 6.322], [-8.708, 0.0, 7.232], [-6.529, 3.774, 7.232], [-4.351, 7.547, 7.232], [-4.351, 0.0, 7.232], [-2.172, 3.774, 7.232], [0.006, 7.547, 7.232], [-13.065, 0.0, 7.232], [-10.886, 3.774, 7.232], [-8.708, 7.547, 7.232], [-6.534, 1.259, 8.972], [-4.355, 5.032, 8.972], [-2.177, 8.805, 8.972], [-2.177, 1.259, 8.972], [0.002, 5.032, 8.972], [2.18, 8.805, 8.972], [-10.89, 1.259, 8.972], [-8.712, 5.032, 8.972], [-6.534, 8.805, 8.972], [-8.714, 0.0, 9.886], [-6.535, 3.773, 9.886], [-4.357, 7.546, 9.886], [-4.357, 0.0, 9.886], [-2.178, 3.773, 9.886], [0.0, 7.546, 9.886], [0.0, 0.0, 9.886], [2.178, 3.773, 9.886], [4.357, 7.546, 9.886], [-4.356, 2.517, 10.801], [-2.18, 6.288, 10.802], [0.002, 10.062, 10.803], [-0.001, 2.519, 10.806], [2.177, 6.288, 10.802], [4.357, 10.06, 10.802], [-8.71, 2.515, 10.806], [-6.534, 6.286, 10.802], [-4.357, 10.058, 10.806], [-2.171, 11.314, 12.537], [-6.52, 3.775, 12.545], [-4.359, 7.524, 12.543], [2.182, 11.331, 12.537], [-2.193, 3.783, 12.543], [-0.009, 7.542, 12.537], [-6.54, 11.324, 12.535], [-10.883, 3.776, 12.538], [-8.708, 7.533, 12.537], [-4.349, 2.508, 13.445], [-2.175, 6.296, 13.449], [0.005, 10.059, 13.454], [0.006, 2.521, 13.454], [2.176, 6.288, 13.454], [4.361, 10.06, 13.451], [-8.711, 2.501, 13.453], [-6.543, 6.288, 13.447], [-4.363, 10.062, 13.454], [-6.519, 1.257, 14.277], [-4.363, 5.024, 14.365], [-2.192, 8.796, 14.265], [-2.174, 1.274, 14.273], [-0.007, 5.038, 14.25], [2.182, 8.803, 14.21], [-10.889, 1.255, 14.223], [-8.696, 5.012, 14.291], [-6.538, 8.794, 14.236], [-5.528, 1.454, 17.258], [-4.449, 4.957, 17.151], [-7.951, 4.184, 17.207], [-11.453, 3.185, 17.333], [-2.02, 2.301, 17.255], [-3.378, 8.385, 17.253], [-6.886, 7.591, 17.316], [-10.461, 6.686, 17.394], [-0.924, 5.732, 17.311], [-8.995, 0.567, 17.322], [-5.979, 11.079, 17.33], [3.54, 10.194, 17.374], [0.085, 9.259, 17.381], [-3.46, 0.969, 19.973], [-2.468, 4.402, 19.978], [-5.948, 3.539, 19.947], [-9.429, 2.672, 19.952], [-13.003, 1.815, 19.969], [-1.447, 7.852, 19.965], [-4.931, 7.01, 19.966], [-8.412, 6.132, 19.952], [1.098, 5.249, 19.969], [-0.43, 11.373, 19.965], [-3.948, 10.495, 19.957], [-7.468, 9.652, 19.965], [2.103, 8.749, 19.983], [-1.44, 0.341, 22.785], [-0.435, 3.824, 22.785], [-3.954, 2.953, 22.785], [-7.473, 2.082, 22.785], [-10.992, 1.212, 22.785], [0.571, 7.307, 22.785], [-2.948, 6.436, 22.785], [-6.467, 5.565, 22.785], [-9.986, 4.695, 22.785], [1.576, 10.79, 22.785], [-1.943, 9.919, 22.785], [-5.462, 9.048, 22.785], [-8.981, 8.178, 22.785], [-5.462, 1.502, 25.646], [-4.456, 4.985, 25.646], [-7.976, 4.114, 25.646], [-11.494, 3.244, 25.646], [-1.943, 2.373, 25.646], [-3.451, 8.468, 25.646], [-6.97, 7.597, 25.646], [-10.489, 6.726, 25.646], [-0.938, 5.856, 25.646], [-8.981, 0.631, 25.646], [-5.965, 11.08, 25.646], [3.587, 10.209, 25.646], [0.068, 9.338, 25.646]]}, "run_times": ["search of a film's placings with PET-MAD (133 atoms): 70 s on 16 vCPUs (AMD EPYC).", "r²SCAN+rVV10 relaxation of a slab, 5 runs (52 to 133 atoms): 32 to 358 s each on 16 vCPUs (AMD EPYC).", "r²SCAN+rVV10 levels of a slab (133 atoms): 76 s on 16 vCPUs (AMD EPYC)."]}